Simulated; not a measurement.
{"material": "amorphous Si at 2.332 g/cm³", "nominal_atomic_percent": {"Si": 100.0}, "how_its_cells_were_made": "Learned potentials (NEPs) cooled 6 melts of about 100 atoms (starting temperature 1800 to 2000 K) at 1.6 to 1.7 K/ps, at the stated density. Of several coolings of each, the amorphous one of lowest energy was annealed by the learned potential PET-MAD. The amorphous ones were 6 from NEP89. VASP, in r²SCAN+rVV10 without spin, then relaxed each glass's atoms at 0 K. Springs hindered gas molecules from forming while it was hot. The density is an input. So fast a quench leaves far more dangling bonds than a real film has, and the composition may really crystallise or unmix.", "cell": "Number 1 of 6. One cell's values scatter about the glass's.", "atoms_in_the_cell": {"Si": 100}, "structure": {"method": "A learned potential's quench, last relaxed in r²SCAN+rVV10 by our DFT code.", "cubic_cell_side_angstrom": 12.599, "positions_angstrom": {"Si": [[3.51, 6.96, 6.85], [7.98, 7.29, 12.32], [9.54, 5.24, 2.51], [5.97, 6.79, 6.98], [11.3, 11.48, 12.59], [0.63, 8.05, 9.3], [8.57, 10.94, 7.9], [11.13, 4.81, 8.5], [5.83, 2.12, 12.6], [7.39, 6.43, 8.82], [7.53, 9.09, 1.18], [5.69, 4.01, 1.35], [1.82, 1.23, 8.6], [0.47, 4.45, 0.3], [5.98, 6.11, 0.24], [9.54, 5.63, 0.16], [9.75, 2.96, 2.93], [5.76, 6.81, 3.76], [12.45, 6.0, 9.98], [4.21, 8.26, 10.24], [0.4, 9.58, 4.13], [9.51, 11.04, 11.23], [2.46, 5.54, 3.05], [9.25, 5.82, 7.52], [0.36, 4.68, 2.61], [9.14, 3.55, 11.69], [11.47, 9.02, 8.11], [12.35, 6.69, 5.4], [1.89, 4.76, 10.02], [7.48, 5.02, 6.12], [3.6, 1.32, 12.12], [11.41, 12.13, 5.72], [9.02, 12.54, 9.53], [2.22, 1.87, 6.33], [7.88, 8.18, 10.16], [6.77, 1.61, 7.65], [0.25, 7.96, 0.44], [7.53, 11.09, 12.48], [3.72, 0.36, 5.34], [2.41, 5.13, 7.76], [7.51, 0.64, 0.86], [2.7, 5.28, 12.22], [7.83, 2.32, 4.13], [0.01, 10.94, 7.37], [2.1, 2.46, 10.55], [0.06, 12.39, 9.23], [7.95, 6.03, 4.0], [0.73, 11.61, 11.39], [10.83, 10.61, 2.16], [7.49, 11.21, 4.19], [5.57, 7.89, 1.72], [7.02, 0.94, 9.84], [4.64, 6.02, 10.89], [3.47, 10.67, 5.24], [0.51, 1.02, 2.34], [12.07, 2.74, 3.54], [10.87, 3.14, 10.13], [0.02, 2.58, 11.61], [4.6, 1.26, 3.35], [10.9, 1.61, 6.68], [4.33, 4.99, 4.47], [6.82, 0.48, 3.05], [2.59, 9.29, 3.62], [11.86, 8.5, 2.41], [6.02, 4.66, 9.52], [2.73, 8.46, 8.41], [3.66, 11.79, 11.11], [9.46, 1.99, 0.83], [5.97, 11.57, 10.83], [6.05, 9.55, 9.63], [8.58, 1.48, 6.17], [3.7, 3.76, 6.45], [0.1, 2.8, 5.77], [9.09, 11.8, 5.81], [2.39, 10.52, 7.37], [5.75, 10.28, 5.42], [2.12, 7.32, 4.87], [3.35, 3.89, 1.44], [6.3, 10.67, 7.61], [8.81, 9.71, 3.01], [11.71, 6.16, 12.16], [11.47, 6.34, 3.24], [12.3, 11.77, 3.6], [10.45, 7.65, 6.47], [5.73, 3.34, 3.58], [5.12, 0.08, 7.3], [0.92, 9.31, 11.27], [3.53, 8.91, 1.47], [11.6, 1.09, 0.5], [0.23, 4.86, 6.83], [6.6, 8.23, 5.36], [7.02, 3.03, 10.86], [2.28, 6.99, 1.14], [2.81, 1.58, 1.74], [5.89, 3.7, 7.35], [9.64, 9.49, 9.45], [8.86, 8.09, 4.76], [3.38, 12.17, 8.78], [3.16, 9.6, 11.85], [10.83, 1.16, 8.95]]}}, "density": {"method": "It's an input.", "g_per_cm3": 2.33}, "pressure": {"method": "The static pressure at that density, in r²SCAN+rVV10 by our DFT code.", "known_error": "It was within 1.5 GPa of VASP's in 19 films. It depends on the quench, and isn't a prediction of a deposited film's stress.", "gpa": 2.0}, "thermal_conductivity": {"method": "Calculated by the harmonic theory of Allen and Feldman, in r²SCAN+rVV10 without spin, by our plane-wave PAW DFT code. That relaxed the cell's atoms again at its volume, to 0.003 eV/Å, and found its force constants by perturbation theory, at 500 eV and the k-point (¼, ¼, ¼). They were interpolated to 4×4×4 wavevectors. The long-ranged forces of the Born charges are left out in this cell, where the filled and empty levels at that k-point, which may be a defect's, lie within 0.5 eV, and the levels there are smeared by 0.05 eV. A mode's diffusivity sums its couplings to the others by the heat flux, and we gave that sum's delta function a Gaussian's standard deviation of 1.1 meV, which is four spacings of the lower half of the modes. The modes have Bose–Einstein statistics, and the structure is frozen at every temperature. Anharmonicity, the long free paths of sound waves, any electrons' heat and a film's interfaces are left out.", "known_error": "It failed its check, and can read far too low. For 17 films of silicon nitride, silicon and carbon at room temperature, it gave a median 0.7 of the measured value, and 0.4 to 1.0 for eight in ten. It told them apart no better than one constant does. Hydrogenated silicon came out at a third of the measured value, and a bulk diamond-like carbon at under a tenth. Three carbon films read 0.8 to 1.5 at room temperature, and 0.4 to 0.9 at 100 K.", "cautions": ["Some of these results are doubtful; see the notes after them."], "at_300_k_w_per_m_k": 0.863, "along_x_y_and_z_at_300_k_w_per_m_k": [0.864, 0.772, 0.952], "by_temperature_w_per_m_k": {"100 K": 0.501, "150 K": 0.672, "200 K": 0.77, "250 K": 0.827, "300 K": 0.863, "400 K": 0.902, "500 K": 0.922, "600 K": 0.933}, "notes_on_the_results": {"cautions": ["In this cell, halving or doubling the Gaussian changes the value at 300 K by 15%.", "In this cell, halving or doubling the Gaussian changes the value at 100 K by 19%."]}}, "run_times": ["r²SCAN+rVV10 relaxation, perturbation theory and Allen–Feldman sums in our DFT code (100 atoms): 1,537 s on 16 vCPUs (AMD EPYC)."]}